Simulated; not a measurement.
{"formula": "GdTa3O9", "space_group": "P-1", "property": "Mössbauer parameters", "of": {"nucleus": "155Gd"}, "method": {"name": "r²SCAN", "program": "dft", "known_error": "In our tests its isomer shifts missed 17 measured ones by 0.02 mm/s on average, of a range of 0.7."}, "notes": ["The parameters are for atoms at rest. Velocities are for the γ ray of 86.5 keV. The coupling is eQVzz, for the ground level's tabulated quadrupole moment Q of +1270 mb (Stone, IAEA, INDC(NDS)-0833, 2021). A site's number counts its element's sites in the structure's order.", "The isomer shift is against a source in SmPd₃, from the density at the nucleus by a straight line that is fitted to the measured shifts of 17 sites. Thirteen of those sites are in closely related silicides, and none is in an oxide. In our tests on three metals, Vzz was 0.4 to 1.6 times the measured one.", "Spin–orbit coupling is left out, which can move the gradients at and beside Gd and Ta. In our tests it moved some heavy elements' by next to nothing, and Bi's in Bi₂Se₃ by over half.", "The gradients are those of the magnetic state, whose order, uneven filling of the orbitals or slight distortion can give a site a gradient or an asymmetry that the structure's symmetry forbids.", "Where the asymmetry is near 1, the signs and Vzz's axis say little.", "The remaining notes are on the crystal's structure and ground state.", "In a wide-gap oxide of Ti, V, Nb, Ta, Mo or W, the gap in r²SCAN is typically 0 to 15% below the measured edge of absorption, by our tests.", "r²SCAN can choose the wrong magnetic order, or give one to a crystal that really has none."], "caution": "The crystal's structure or ground state is in some doubt; see the notes after the results.", "structure": {"cell": {"a": 5.456, "b": 9.475, "c": 13.514, "alpha": 89.17, "beta": 90.29, "gamma": 89.99}, "sites": [["Gd", "2i", 0.2519, 0.0828, 0.4196], ["Gd", "2i", 0.2545, 0.4196, 0.0784], ["Ta", "2i", 0.2478, 0.4197, 0.3312], ["Ta", "2i", 0.245, 0.0796, 0.1698], ["Ta", "2i", 0.2529, 0.0899, 0.6701], ["Ta", "2i", 0.2554, 0.731, 0.4993], ["Ta", "2i", 0.2564, 0.7684, -0.0001], ["Ta", "2i", 0.249, 0.4111, 0.829], ["O", "2i", 0.0224, 0.6269, 0.0701], ["O", "2i", 0.0229, 0.876, 0.4309], ["O", "2i", 0.0354, 0.2067, 0.0886], ["O", "2i", -0.0204, 0.0311, 0.2647], ["O", "2i", 0.0373, 0.2978, 0.4152], ["O", "2i", -0.0124, 0.4633, 0.2315], ["O", "2i", 0.3252, 0.9254, 0.5732], ["O", "2i", 0.1853, 0.5868, 0.4087], ["O", "2i", 0.1868, 0.9176, 0.0858], ["O", "2i", 0.1925, 0.2537, 0.7471], ["O", "2i", 0.3227, 0.5712, 0.931], ["O", "2i", 0.3024, 0.243, 0.257], ["O", "2i", 0.5288, 0.1441, 0.0928], ["O", "2i", 0.4577, 0.5167, 0.2312], ["O", "2i", 0.4517, -0.0278, 0.2661], ["O", "2i", 0.5351, 0.3661, 0.4104], ["O", "2i", 0.4584, 0.3042, 0.9269], ["O", "2i", 0.5436, 0.8056, 0.4302]], "relaxed_in": "r²SCAN", "starting_structure": "a calculated one from the Materials Project"}, "values": {"sites": {"Gd1": {"isomer_shift_mm_per_s": 0.62, "quadrupole_coupling_mm_per_s": 2.81, "Vzz_1e21_V_per_m2": 6.39, "asymmetry": 0.97, "Vzz_axis": "at 89° to its shortest bond (to O)"}, "Gd2": {"isomer_shift_mm_per_s": 0.62, "quadrupole_coupling_mm_per_s": -3.88, "Vzz_1e21_V_per_m2": -8.81, "asymmetry": 0.51, "Vzz_axis": "at 17° to its shortest bond (to O)"}}, "mean_isomer_shift_mm_per_s": 0.62}, "ground_state": {"method": "r²SCAN", "program": "dft", "energy_above_hull_meV_per_atom": 25, "magnetic_order": "antiferromagnetic", "kind_of_order_is_decided_in_this_method": false}, "notes_on_the_results": {"notes": ["No hyperfine field is given, since in our tests at Eu and Gd its contact part was 3 to 8 times the whole measured field.", "The remaining notes are on the crystal's structure and ground state.", "The crystal's relaxation moved far from the starting structure.", "The crystal lies 25 meV per atom above another structure of this formula, one from the Materials Project in space group P2_1/m.", "The magnetic order is undecided, since the lowest states are too close to rank with confidence."]}, "run_times": {"this_property": ["r²SCAN single point with electric field gradients (52 atoms, 60 k-points, spin-polarised): 5.9 min on 16 vCPUs (AMD EPYC)."]}}